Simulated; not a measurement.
{"formula": "NaV2O5", "space_group": "Pmmn", "property": "the electronic and static permittivities, Born charges and optical vibrations at Γ", "method": {"name": "the dielectric response, starting from the crystal as relaxed in r²SCAN+D4", "program": "our DFT code", "run_in": "r²SCAN+D4, with PBEsol+U's ε∞", "by_quantity": ["birefringence: PBEsol+U, on the structure from r²SCAN+D4, of the electrons alone, at long wavelengths; in size", "electronic permittivity: PBEsol+U, on the structure from r²SCAN+D4", "refractive index: PBEsol+U, on the structure from r²SCAN+D4, of the electrons alone, at long wavelengths"], "in_general": "Perturbation theory gives the electronic permittivity and, except in most magnets, the Born charges. Where it can't take the ground state's functional, another stands in. Harmonic vibrations give the ions' part. Against measurements, r²SCAN's electronic permittivity was typically 5% off (HSE06's 2%), at worst 31% high or 66% low, and the top frequency 3%. Across 120 crystals, r²SCAN's static permittivity was typically 4% off below 20, and 21% above. Our DFT code gives the electrons' response and force constants. A repeat uses VASP. Our own scripts take slopes where runs give only forces or Berry phases, impose symmetry and sum rules, find the modes, and apply Gonze and Lee's formulas."}, "caution": "Some of these results are doubtful; see the notes after them.", "structure": {"origin_choice": 2, "cell": {"a": 3.587, "b": 11.227, "c": 4.726}, "sites": [["Na", "2a", 0.25, 0.25, 0.1418], ["V", "4e", 0.25, 0.5983, 0.3878], ["O", "2b", 0.25, 0.75, 0.5135], ["O", "4e", 0.25, 0.0725, 0.4897], ["O", "4e", 0.25, 0.6146, 0.0497]], "relaxed_in": "r²SCAN+D4", "starting_structure": "a measured one from the Crystallography Open Database"}, "values": {"electronic_permittivity": "8.47 (in PBEsol+U, on the structure from r²SCAN+D4)", "static_permittivity": 13.3, "refractive_index": "2.91 (in PBEsol+U, on the structure from r²SCAN+D4)", "birefringence": "2.155 (in PBEsol+U, on the structure from r²SCAN+D4)", "lowest_optical_vibration_at_Γ_in_cm⁻¹": "95 (in r²SCAN+D4)", "highest_vibration_at_Γ_without_the_longitudinal_shift_in_cm⁻¹": "1008 (in r²SCAN+D4)", "highest_vibration_at_Γ_with_the_longitudinal_shift_in_cm⁻¹": 1061}, "notes_on_the_results": {"notes": ["Our DFT code calculated the vibrations at Γ and the Born charges in r²SCAN+D4, from the forces and the Berry phases with atoms moved, for the relaxed crystal, in its magnetic order and averaged over that order's domains. Perturbation theory here doesn't take that functional with spin, so the electronic permittivity is PBEsol+U's, on the same structure. HSE06 gave no electronic permittivity. The response to a field didn't converge with the k-points of our usual mesh, and no finer one was run. So PBEsol stood in, with a U of 2.4 eV on V. In our tests PBEsol+U's value was 8 to 34% above HSE06's in seven magnets, so it doesn't compare well with another crystal's in HSE06.", "Electronic permittivity ε∞, with the ions held: 5.07 along a, 16.64 along b and 3.70 along c, with a mean of 8.47. Well below the gap and above the vibrations, the mean gives a refractive index of 2.910, and the birefringence is 2.155.", "Born charges in e, as means over directions: Na +1.02 (principal values +0.62, +1.08 and +1.36), V +3.25 (principal values +1.72, +3.64 and +4.39), O1 +0.30 (principal values −1.06, −0.88 and +2.85), O2 −2.74 (principal values −3.93, −3.80 and −0.47), O3 −1.18 (principal values −2.51, −0.69 and −0.34).", "Static permittivity, with the ions free and the cell held: 10.1 along a, 23.4 along b and 6.40 along c, with a mean of 13.3. Of the 4.84 that the ions add to the mean, 1.31 comes from the vibration at 579 cm⁻¹ (kinetic energy 76% O and 24% V), 1.00 from that at 517 cm⁻¹ (70% O and 30% V) and 0.66 from that at 537 cm⁻¹ (100% O). The lowest vibration that adds 0.1 or more is at 143 cm⁻¹ (87% Na), and adds 0.11. The polar vibrations' mean frequency, weighted by what each adds and taken over inverse squares, is 326 cm⁻¹.", "Optical vibrations at Γ, without the longitudinal shift, run from 95 to 1008 cm⁻¹, and number 45. The lowest one's kinetic energy is 39% V, 38% O and 22% Na, and the highest one's 75% O and 25% V. With the field that a long polar wave brings, the highest frequency in any direction is 1061 cm⁻¹.", "For comparison, the crystal was relaxed again and calculated wholly in PBEsol, with a U of 2.4 eV on V, without dispersion forces. Its volume there is 3.2% larger. That gives a mean electronic permittivity of 8.29 and no firm static one, with the lowest vibration at 325i cm⁻¹."], "on_the_method": {"caveats": ["Our DFT code calculated the vibrations at Γ and the Born charges in r²SCAN+D4, from the forces and the Berry phases with atoms moved, for the relaxed crystal, in its magnetic order and averaged over that order's domains. Perturbation theory here doesn't take that functional with spin, so the electronic permittivity is PBEsol+U's, on the same structure. HSE06 gave no electronic permittivity. The response to a field didn't converge with the k-points of our usual mesh, and no finer one was run. So PBEsol stood in, with a U of 2.4 eV on V. In our tests PBEsol+U's value was 8 to 34% above HSE06's in seven magnets, so it doesn't compare well with another crystal's in HSE06."]}}, "run_times": {"this_calculation": ["Our DFT code, r²SCAN+D4 finite-difference Γ-point phonons with their ground state (32 atoms, 72 k-points, spin-polarised): 88 min on 16 vCPUs (AMD EPYC).", "Our DFT code, r²SCAN+D4 single point with Berry-phase polarisation, 53 runs (32 atoms, 196 k-points, spin-polarised): 4.2 to 18 min each on 16 vCPUs, summing to 6.6 h.", "Our DFT code, HSE06 single point (32 atoms, 18 k-points, spin-polarised): 14 min on 16 vCPUs (Intel Xeon).", "Our DFT code, HSE06 DFPT permittivity and Born charges with their ground state (32 atoms, 18 k-points, spin-polarised): 87 min on 32 vCPUs (AMD EPYC).", "Our DFT code, PBEsol+U single point (32 atoms, 24 k-points, spin-polarised): 42 s on 4 vCPUs (AMD EPYC).", "Our DFT code, PBEsol+U single point, 3 runs (32 atoms, spin-polarised): from 26 s to 47 s (both of those: 96 k-points) on 16 vCPUs, summing to 1.7 min.", "Our DFT code, PBEsol+U single point with band energies, 4 runs (32 atoms, spin-polarised): from 42 s (108 k-points, bands at 63 k-points) to 67 s (96 k-points, bands at 48 k-points) on 16 vCPUs, summing to 3.6 min.", "Our DFT code, PBEsol+U DFPT permittivity and Born charges with their ground state (32 atoms, 72 k-points, 480-point k-mesh for the field's response in a reduced basis, spin-polarised): 9.9 min on 32 vCPUs (AMD EPYC).", "Our DFT code, PBEsol+U relaxation (32 atoms, 48 k-points, spin-polarised, 7 steps): 91 s on 16 vCPUs (AMD EPYC).", "Our DFT code, PBEsol+U DFPT Γ-point phonons, permittivity and Born charges with their ground state (32 atoms, 60 k-points, 576-point k-mesh for the field's response in a reduced basis, spin-polarised): 30 min on 32 vCPUs (AMD EPYC).", "Together these used 202 vCPU-hours."]}}